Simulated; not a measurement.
{"material": "5 layers of MoS₂, stacked as AbA BcB CaC AcA BaB", "series": ["5 layers of MoS₂: the stacking changes"], "method": "Plane-wave PAW DFT in VASP, with static nuclei and a dipole correction, for a free-standing stack. It's relaxed in r²SCAN+rVV10 at 380 eV and 12×12 k-points, and again in each of rev-vdW-DF2, optB86b-vdW and LDA, on that method's own lattice. The lattice is the lone layer's. HSE06-D3(BJ) gives single points on the r²SCAN+rVV10 structures, at 350 eV and 6×6 k-points. Levels are generalised Kohn–Sham ones, on the mesh and the lines of symmetry, or for HSE06 on its mesh and at the main method's edges and valleys. Spin–orbit coupling is left out unless it's named, and starts with spin were tried in r²SCAN+rVV10. Each layer's type of structure is assumed, and it may never have been made in that form. The stacking is chosen, and keeps its threefold symmetry. It needn't be the lowest. The FFT grids are set by hand, so that compared runs share them, and VASP warns wherever one is under its accurate size.", "definitions": "A stacking's letters are its planes' sites from the bottom, with capitals for the anions and a space between layers. Two layers are parallel if the sites run the same way from the first plane of each to its second. The binding energy is against the layers alone on the same lattice, per area of one interface, and a spacing is between the facing planes of atoms. The potential's step is the electrostatic potential in the vacuum above less that below, and so is positive where the dipole points up. An electron's vacuum level is that much higher below than above. The polarisation is the dipole per area, which is ε₀ times the step. The moved electrons are those that cross the middle of a gap as the layers are put together.", "known_errors": ["Against measurements, r²SCAN+rVV10's mean absolute error, as a share of their mean, is 16% for the steps of BN's and four dichalcogenides' parallel stacks of 2 to 6 layers (chiefly Wang et al., arXiv:2108.07659, and Cao et al., arXiv:2407.20303; 14 values, mostly too low; 18% in changes between like cases, with 13 of 16 the right way; mark met); 0.3% for hexagonal layers' lattice constants, against their bulk crystals' (11 values, mostly too high; 2.2% in changes between like cases, with 53 of 53 the right way; mark met); 1.6% for the distances between layers' middles, against their bulk crystals' (13 values, mostly too high; 3.4% in changes between like cases, with 67 of 67 the right way; mark met). The marks are our own, and were set beforehand.", "r²SCAN+rVV10's steps are 10% off measured ones in bilayers and 20% in thicker stacks, for BN and dichalcogenides. It puts MoS₂'s above those of WS₂, MoSe₂ and WSe₂, where the one study of all four puts it lowest.", "The LDA has no long-range dispersion. Its binding energies in an early sample of bilayers differ from r²SCAN+rVV10's by 34% (144 cases, mostly below, and 50% at worst).", "Band edges and gaps weren't checked against measurements. These methods' gaps, HSE06's included, are usually under a free layer's quasiparticle gap."], "layers": [{"layer": "MoS₂", "structure": "trigonal prismatic (H)", "r²SCAN+rVV10": {"own_lattice_constant_A": 3.171, "strain_percent": 0.0, "size_of_its_own_step_V": 0.0}}], "each_layer_against_the_one_below": ["parallel", "parallel", "antiparallel", "parallel"], "lattice_constant_A": {"r²SCAN+rVV10": 3.171, "rev-vdW-DF2": 3.163, "optB86b-vdW": 3.161, "LDA": 3.12}, "binding_energy_meV_per_A2": {"r²SCAN+rVV10": 22.19, "LDA": 12.67}, "spacings_from_the_bottom_A": {"r²SCAN+rVV10": [3.1, 3.091, 3.11, 3.1], "rev-vdW-DF2": [3.018, 3.017, 3.04, 3.018], "optB86b-vdW": [3.037, 3.036, 3.058, 3.037], "LDA": [2.892, 2.896, 2.926, 2.892]}, "potential's_step_mV": {"r²SCAN+rVV10": -56.6, "rev-vdW-DF2": -63.0, "optB86b-vdW": -59.4, "LDA": -83.1, "HSE06-D3(BJ)": -51.8}, "methods_agree_on_its_sign": "yes", "polarisation_pC_per_m": {"r²SCAN+rVV10": -0.501, "rev-vdW-DF2": -0.558, "optB86b-vdW": -0.526, "LDA": -0.736, "HSE06-D3(BJ)": -0.459}, "rise_of_the_mean_potential_at_the_atoms_from_each_layer_to_the_next_mV": {"r²SCAN+rVV10": [-47.1, -56.5, -0.3, 47.2], "rev-vdW-DF2": [-52.8, -63.1, -0.1, 53.0], "rev-vdW-DF2 with spin–orbit coupling": [-52.8, -63.0, -0.1, 52.9], "optB86b-vdW": [-50.2, -59.3, -0.1, 50.2], "LDA": [-68.4, -83.4, 0.0, 68.8], "HSE06": [-43.4, -51.8, -0.2, 43.6]}, "electrons_moved_up_across_each_gap_1e12_per_cm2": {"r²SCAN+rVV10": [1.69, 1.78, 0.0, -1.69]}, "gap_eV": {"r²SCAN+rVV10": 1.047, "rev-vdW-DF2": 0.938, "rev-vdW-DF2 with spin–orbit coupling": 0.918, "optB86b-vdW": 0.972, "LDA": 0.799, "HSE06": 1.462}, "valence_and_conduction_edges_against_the_vacuum_above_eV": {"r²SCAN+rVV10": [-5.486, -4.439], "rev-vdW-DF2": [-5.493, -4.555], "rev-vdW-DF2 with spin–orbit coupling": [-5.49, -4.572], "optB86b-vdW": [-5.469, -4.497], "LDA": [-5.37, -4.571], "HSE06": [-5.727, -4.266]}, "their_places": {"r²SCAN+rVV10": ["Γ, with 3%, 20%, 40%, 31% and 6% on the layers from the bottom", "K, with 100%, 0%, 0%, 0% and 0% on the layers from the bottom"], "rev-vdW-DF2 with spin–orbit coupling": ["Γ, with 3%, 19%, 40%, 31% and 7% on the layers from the bottom", "0.53 of the way from Γ to K, with 27%, 36%, 24%, 10% and 3% on the layers from the bottom"], "HSE06": ["Γ, with 3%, 21%, 40%, 30% and 6% on the layers from the bottom", "K, with 100%, 0%, 0%, 0% and 0% on the layers from the bottom"]}, "r²SCAN+rVV10_structure": {"cell_A": [[2.7463, -1.5856, 0.0], [2.7463, 1.5856, 0.0], [0.0, 0.0, 43.0]], "fractional_positions": {"S": "0.0000 0.0000 0.1746; 0.0000 0.0000 0.2471; 0.3333 0.3333 0.3192; 0.3333 0.3333 0.3917; 0.6667 0.6667 0.4636; 0.6667 0.6667 0.5361; 0.0000 0.0000 0.6084; 0.0000 0.0000 0.6809; 0.3333 0.3333 0.7530; 0.3333 0.3333 0.8255", "Mo": "0.3333 0.3333 0.2109; 0.6667 0.6667 0.3554; 0.0000 0.0000 0.4998; 0.6667 0.6667 0.6447; 0.0000 0.0000 0.7892"}}, "run_times": ["r²SCAN+rVV10 relaxation in VASP, 3 runs (3 atoms): 91 to 119 s each on 8 vCPUs (AMD EPYC).", "r²SCAN+rVV10 relaxation in VASP (15 atoms): 766 s on 16 vCPUs (AMD EPYC).", "r²SCAN+rVV10 single point and bands in VASP (15 atoms): 272 s on 32 vCPUs (AMD EPYC).", "rev-vdW-DF2 relaxation in VASP, 3 runs (3 to 15 atoms): 71 to 532 s each on 8 vCPUs (AMD EPYC, Intel Xeon).", "rev-vdW-DF2 single point and bands in VASP (15 atoms): 219 s on 16 vCPUs (AMD EPYC).", "rev-vdW-DF2 single point and bands with spin–orbit coupling in VASP (15 atoms): 1,315 s on 32 vCPUs (AMD EPYC).", "optB86b-vdW relaxation in VASP, 3 runs (3 to 15 atoms): 59 to 462 s each on 8 vCPUs (AMD EPYC, Intel Xeon).", "optB86b-vdW single point and bands in VASP (15 atoms): 238 s on 16 vCPUs (AMD EPYC).", "LDA relaxation in VASP, 3 runs (3 to 15 atoms): 29 to 887 s each on 8 vCPUs (AMD EPYC).", "LDA single point and bands in VASP (15 atoms): 133 s on 16 vCPUs (Intel Xeon).", "r²SCAN+rVV10 single points with spin in VASP (15 atoms): 1,461 s on 16 vCPUs (AMD EPYC).", "r²SCAN+rVV10 single points of the layers, together and alone, in VASP (15 atoms): 482 s on 16 vCPUs (AMD EPYC).", "HSE06-D3(BJ) single point in VASP (15 atoms): 1,256 s on 32 vCPUs (AMD EPYC)."]}